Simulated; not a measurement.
{"material": "amorphous SiO₂/largely crystalline HfO₂ with an oxide layer of 50% Be and 50% Tm", "family": "dipole layers between amorphous silica and largely crystalline hafnia", "design": {"dopant": "Be", "codopant": "Tm", "share": 50}, "added_cations_1e14_per_cm2": {"Be": 3.63, "Tm": 3.63}, "method": "Learned potentials made this structure. NEP89 quenched the two films, and PET-MAD relaxed them, and then, with every mass set to 25 u, melted the middle of the stack at 5000 K, held it at 3200 K for 4.5 ps, cooled it to 1400 K in 9 ps and then to 100 K, and relaxed it. r²SCAN in our DFT code at 500 eV (PAW, Γ point, dipole correction) then relaxed it for up to 12 steps, towards 0.12 eV/Å. Atoms tagged 0 stayed where the potentials put them, and those tagged 2 moved as one body. The undoped stacks' and crystalline oxides' values were calculated beforehand in our DFT code, with the same PAW files. A threshold shift is the vacuum step of a blank, which is the same stack with a layer of HfO₂, less this stack's. The learned potential is poor for open 4f shells, so it melted Lu in place of Tm, and only the DFT relaxation tells the two apart. There Tm is trivalent, with its 4f electrons held in the core, so their levels are left out of the gap.", "check_against_measurements": "This method missed its check: for six elements, differences between mean shifts were 0.32 V off, where 0.25 was allowed and predicting no change gives 0.44. That supports a large change's direction, and not its size. The other quantities are unchecked. No measured shift was compared for Be. No measured shift was compared for Tm.", "limits": "There is no silicon channel, gate metal or fixed charge, and the layer was put at the interface by hand. The potentials have no explicit long-range electrostatics. PET-MAD's energies favour large dipoles more than r²SCAN's do, so it probably exaggerates differences between layers. The slab's free faces can set its gap. The melt's height is fixed by an assumed volume for each oxide, which the added thickness mostly repeats.", "note": "This is one small glass. Its step scatters from glass to glass by 0.6 to 1.2 V, depending on the layer, so only the mean of many is a prediction. A state's shares are as our DFT code divides it among the atoms, and another division would give other shares.", "caution": "Some of these results are doubtful; see the notes after them.", "zero_of_the_shifts": "The blank only adds HfO₂ to HfO₂, which should shift nothing, yet its vacuum step lies 0.26 ± 0.05 V from that of the stack with no layer, for an unknown cause. So the zero of these shifts is unsure by about that much, and those from the blank were mostly more negative than the measured ones. This layer's mean shift is negative from the blank and positive from the stack with no layer, so the calculation doesn't show which way it moves a threshold.", "threshold_shift_of_all_cells_V": {"mean": -0.06, "standard_error": 0.083, "cells": 127, "mean_from_the_stack_with_no_layer": 0.203}, "r2SCAN": {"vacuum_step_hafnia_less_silica_eV": -1.485, "slab_gap_eV": 4.313, "highest_filled_state_shares": {"O": 0.95, "Si": 0.0, "Hf": 0.02, "Be": 0.0, "Tm": 0.02}, "lowest_empty_state_shares": {"O": 0.4, "Si": 0.0, "Hf": 0.6, "Be": 0.0, "Tm": 0.0}, "threshold_shift_V": -0.137, "largest_force_left_eV_per_angstrom": 0.689, "dopants": {"Be": {"effective_coordination_number": 3.34, "oxygen_bond_angstrom": 1.589, "share_of_its_oxygens_on_Si": 0.69, "share_of_its_oxygens_on_Hf": 0.23}, "Tm": {"effective_coordination_number": 5.29, "oxygen_bond_angstrom": 2.216, "share_of_its_oxygens_on_Si": 0.52, "share_of_its_oxygens_on_Hf": 0.48}}, "Si_O_Si_bridges": 41, "oxygens_on_one_Si": 14, "O_O_bonds": 0}, "structure_from_the_learned_potentials": {"cell_angstrom": [10.5, 10.5, 28.0], "elements": "O Si O Si O O O Si Si Si Si O O O O O O O Si O O O O O O O O Si Si O O O Si Si Si Si O O O O O Si O Si Si O O Si O O O Si Si Si O O Si O O O O O O O O O O Si Si O O Si O O O O Hf O Hf O Hf O O O O O O O Hf O O O O Hf O Hf Hf Hf Hf Hf O O O O O O O O Hf Hf O O O O O O O O Hf Hf O O Hf O Hf O O Hf O Hf O Hf O O Hf O Hf O Hf Hf O Hf O O Be O O O Tm O O O O Tm O O Be O Tm Be Be Tm", "tags": "111000110111011110001100110111010010110011110001111000000001000001000001122112111111121221121221221122221211112111222112122222222112112122121122111111111111111111", "positions_angstrom": [[8.268, 9.801, 18.647], [2.553, 0.911, 14.602], [6.235, 2.411, 9.824], [8.991, 2.382, 6.323], [5.299, 9.043, 7.222], [9.316, 6.219, 5.237], [1.845, 0.465, 13.21], [9.026, 1.581, 11.504], [4.609, 7.704, 7.805], [1.824, 5.066, 11.189], [5.111, 2.094, 10.994], [2.071, 0.065, 10.465], [9.418, 9.768, 7.585], [8.287, 1.132, 12.904], [6.873, 5.688, 9.581], [3.046, 4.917, 12.204], [4.318, 5.165, 9.511], [3.86, 3.095, 8.111], [1.38, 1.75, 6.682], [6.755, 5.609, 5.23], [3.587, 2.108, 10.397], [4.873, 7.637, 9.388], [10.026, 8.776, 5.236], [5.055, 3.831, 5.971], [5.348, 3.324, 12.081], [8.472, 1.094, 10.062], [8.08, 2.36, 7.677], [5.421, 6.23, 10.071], [9.406, 4.876, 11.6], [1.624, 6.672, 10.84], [10.437, 7.407, 7.435], [0.013, 1.033, 11.559], [5.292, 5.45, 5.903], [2.692, 6.386, 6.254], [2.791, 1.057, 9.41], [8.342, 5.941, 8.863], [5.348, 6.403, 11.645], [9.332, 5.297, 9.973], [0.071, 2.704, 6.596], [8.96, 0.892, 5.619], [1.963, 4.285, 9.752], [1.208, 0.009, 11.815], [0.466, 4.509, 11.891], [0.408, 7.689, 11.147], [9.948, 10.167, 6.086], [8.339, 5.241, 7.422], [8.464, 3.611, 5.404], [7.387, 1.607, 8.979], [8.176, 6.424, 18.972], [0.879, 8.933, 12.099], [8.801, 3.205, 11.521], [4.161, 2.634, 6.588], [5.199, 0.071, 7.737], [8.218, 5.172, 5.803], [0.951, 0.298, 6.084], [2.693, 2.35, 5.917], [10.4, 7.28, 5.804], [2.547, 5.174, 7.347], [3.906, 0.121, 8.716], [10.394, 8.488, 9.822], [8.208, 7.57, 8.704], [5.4, 6.366, 7.27], [3.919, 6.022, 5.22], [6.625, 0.3, 8.445], [1.715, 1.569, 8.246], [0.279, 6.608, 15.342], [4.995, 1.237, 6.611], [9.597, 8.398, 8.435], [3.162, 4.442, 8.675], [3.12, 7.67, 7.148], [1.366, 6.71, 5.402], [6.528, 8.802, 13.843], [8.011, 2.856, 18.939], [1.874, 9.831, 22.776], [1.875, 6.333, 22.78], [8.361, 5.076, 12.906], [4.119, 4.79, 18.503], [1.872, 2.831, 22.776], [4.351, 8.106, 18.657], [7.791, 4.648, 17.152], [4.3, 0.96, 18.656], [5.258, 4.852, 16.855], [3.113, 9.662, 18.528], [2.46, 4.358, 17.473], [5.14, 2.946, 18.916], [4.279, 4.584, 20.767], [6.54, 7.268, 14.445], [9.529, 4.589, 20.765], [3.025, 8.082, 22.352], [5.527, 9.843, 19.154], [0.726, 8.301, 17.113], [9.532, 8.081, 20.767], [0.048, 1.076, 17.13], [3.022, 1.082, 22.349], [6.8, 1.084, 20.963], [1.183, 6.117, 17.141], [0.439, 9.831, 21.247], [5.69, 6.333, 21.251], [1.448, 10.183, 17.599], [1.003, 8.436, 14.843], [9.526, 1.088, 20.764], [1.554, 4.584, 20.962], [9.565, 9.835, 22.715], [9.563, 2.836, 22.716], [7.759, 8.808, 12.782], [9.567, 6.333, 22.722], [5.029, 9.11, 13.365], [5.57, 8.058, 17.111], [9.179, 1.154, 18.646], [9.196, 4.533, 18.663], [6.804, 4.584, 20.961], [0.21, 6.305, 18.915], [10.453, 4.459, 17.013], [2.549, 7.619, 14.091], [4.275, 1.083, 20.766], [7.126, 6.333, 22.779], [4.316, 9.834, 22.724], [0.122, 2.858, 19.066], [6.886, 6.442, 17.41], [8.271, 1.084, 22.348], [3.022, 6.669, 18.109], [4.316, 6.331, 22.72], [8.275, 8.082, 22.35], [1.559, 8.082, 20.96], [3.022, 4.581, 22.35], [7.123, 2.835, 22.777], [6.806, 8.082, 20.962], [5.686, 2.834, 21.25], [7.125, 9.832, 22.777], [6.71, 2.783, 17.211], [5.476, 6.296, 19.087], [5.687, 9.832, 21.251], [7.986, 1.307, 16.968], [5.432, 1.101, 17.077], [0.436, 2.834, 21.247], [2.067, 10.136, 15.621], [8.273, 4.584, 22.35], [1.55, 1.082, 20.96], [1.185, 2.804, 17.064], [0.438, 6.334, 21.251], [8.254, 7.836, 16.872], [9.396, 8.12, 18.559], [4.281, 8.089, 20.769], [4.313, 2.833, 22.719], [8.463, 10.037, 13.67], [1.913, 2.234, 15.296], [9.794, 6.829, 11.961], [5.357, 0.775, 11.855], [8.745, 7.095, 13.827], [9.73, 9.133, 14.254], [7.159, 9.958, 14.824], [0.209, 9.845, 19.161], [6.488, 3.244, 15.22], [6.889, 9.888, 16.939], [4.1, 0.959, 14.273], [4.739, 4.899, 14.107], [4.77, 0.17, 13.128], [2.504, 1.544, 17.997], [7.209, 3.206, 13.208], [5.38, 4.346, 15.323], [4.316, 4.298, 12.737], [4.372, 6.911, 13.392]]}, "structure_after_r2SCAN": {"cell_angstrom": [10.5, 10.5, 28.0], "elements": "O Si O Si O O O Si Si Si Si O O O O O O O Si O O O O O O O O Si Si O O O Si Si Si Si O O O O O Si O Si Si O O Si O O O Si Si Si O O Si O O O O O O O O O O Si Si O O Si O O O O Hf O Hf O Hf O O O O O O O Hf O O O O Hf O Hf Hf Hf Hf Hf O O O O O O O O Hf Hf O O O O O O O O Hf Hf O O Hf O Hf O O Hf O Hf O Hf O O Hf O Hf O Hf Hf O Hf O O Be O O O Tm O O O O Tm O O Be O Tm Be Be Tm", "tags": "111000110111011110001100110111010010110011110001111000000001000001000001122112111111121221121221221122221211112111222112122222222112112122121122111111111111111111", "positions_angstrom": [[8.51, 10.562, 18.322], [2.744, 1.33, 14.283], [6.21, 2.485, 9.713], [8.991, 2.382, 6.323], [5.299, 9.043, 7.222], [9.316, 6.219, 5.237], [2.078, 0.718, 12.914], [9.056, 1.68, 11.39], [4.609, 7.704, 7.805], [1.829, 5.205, 11.15], [5.115, 2.203, 10.926], [2.029, 0.011, 10.319], [9.418, 9.768, 7.585], [8.228, 1.296, 12.735], [6.898, 5.681, 9.624], [3.041, 5.252, 12.186], [4.344, 5.148, 9.483], [3.86, 3.095, 8.111], [1.38, 1.75, 6.682], [6.755, 5.609, 5.23], [3.562, 2.104, 10.396], [4.888, 7.627, 9.397], [10.026, 8.776, 5.236], [5.055, 3.831, 5.971], [5.33, 3.526, 11.893], [8.483, 1.149, 9.992], [8.08, 2.36, 7.677], [5.43, 6.212, 10.053], [9.442, 4.948, 11.528], [1.635, 6.805, 10.728], [10.437, 7.407, 7.435], [0.002, 1.036, 11.498], [5.292, 5.45, 5.903], [2.692, 6.386, 6.254], [2.799, 1.068, 9.376], [8.342, 5.941, 8.863], [5.282, 6.296, 11.649], [9.411, 5.367, 9.915], [0.071, 2.704, 6.596], [8.96, 0.892, 5.619], [1.978, 4.333, 9.774], [1.264, 0.104, 11.705], [0.498, 4.668, 11.9], [0.428, 7.807, 11.102], [9.948, 10.167, 6.086], [8.339, 5.241, 7.422], [8.464, 3.611, 5.404], [7.363, 1.627, 8.943], [8.392, 7.131, 18.517], [1.03, 8.995, 12.139], [8.907, 3.303, 11.389], [4.161, 2.634, 6.588], [5.199, 0.071, 7.737], [8.218, 5.172, 5.803], [0.951, 0.298, 6.084], [2.693, 2.35, 5.917], [10.4, 7.28, 5.804], [2.547, 5.174, 7.347], [3.906, 0.121, 8.716], [10.39, 8.627, 9.818], [8.208, 7.57, 8.704], [5.4, 6.366, 7.27], [3.919, 6.022, 5.22], [6.625, 0.3, 8.445], [1.715, 1.569, 8.246], [0.012, 7.271, 14.962], [4.995, 1.237, 6.611], [9.597, 8.398, 8.435], [3.162, 4.442, 8.675], [3.12, 7.67, 7.148], [1.366, 6.71, 5.402], [6.511, 8.898, 13.87], [8.278, 3.633, 18.54], [2.1, 10.582, 22.344], [2.101, 7.084, 22.348], [8.364, 5.187, 12.763], [4.298, 5.525, 18.131], [2.098, 3.582, 22.344], [4.504, 8.811, 18.246], [8.054, 5.396, 16.681], [4.48, 1.692, 18.246], [5.491, 5.509, 16.53], [3.31, 10.387, 18.1], [2.741, 5.044, 16.959], [5.369, 3.67, 18.568], [4.505, 5.335, 20.335], [6.706, 7.457, 14.662], [9.755, 5.34, 20.334], [3.251, 8.833, 21.92], [5.735, 10.576, 18.717], [0.757, 9.006, 16.705], [9.758, 8.832, 20.335], [0.257, 1.795, 16.686], [3.248, 1.833, 21.917], [7.026, 1.835, 20.531], [1.512, 6.813, 16.582], [0.665, 10.582, 20.815], [5.916, 7.084, 20.819], [1.628, 10.884, 17.201], [0.885, 9.024, 14.56], [9.752, 1.839, 20.332], [1.78, 5.335, 20.53], [9.791, 10.586, 22.283], [9.789, 3.587, 22.284], [7.713, 8.853, 12.77], [9.793, 7.084, 22.29], [4.995, 9.137, 13.314], [5.682, 8.798, 16.708], [9.414, 1.899, 18.222], [9.484, 5.326, 18.182], [7.03, 5.336, 20.529], [0.44, 7.008, 18.455], [10.744, 5.158, 16.505], [2.513, 7.573, 14.881], [4.501, 1.834, 20.334], [7.352, 7.084, 22.348], [4.542, 10.585, 22.292], [0.389, 3.607, 18.608], [7.048, 7.185, 16.922], [8.497, 1.835, 21.916], [3.187, 7.329, 17.843], [4.542, 7.082, 22.288], [8.501, 8.833, 21.919], [1.785, 8.834, 20.528], [3.248, 5.332, 21.918], [7.349, 3.586, 22.346], [7.032, 8.833, 20.53], [5.912, 3.585, 20.818], [7.351, 10.583, 22.345], [6.927, 3.536, 16.937], [5.69, 7.032, 18.66], [5.913, 10.583, 20.819], [8.168, 2.024, 16.595], [5.626, 1.876, 16.711], [0.662, 3.585, 20.815], [2.191, 10.59, 15.261], [8.499, 5.335, 21.918], [1.776, 1.834, 20.528], [1.43, 3.491, 16.582], [0.664, 7.085, 20.819], [8.362, 8.668, 16.543], [9.589, 8.822, 18.143], [4.507, 8.84, 20.337], [4.539, 3.584, 22.287], [8.328, 10.314, 13.486], [2.131, 2.715, 14.841], [9.813, 6.973, 11.881], [5.508, 0.908, 11.772], [8.764, 7.166, 13.752], [9.717, 9.801, 14.031], [7.0, 10.31, 14.554], [0.441, 10.586, 18.756], [6.666, 3.866, 14.937], [7.038, 10.611, 16.714], [4.302, 1.234, 14.071], [4.809, 5.324, 13.873], [4.95, 0.293, 13.053], [2.692, 2.24, 17.565], [7.192, 3.295, 13.002], [5.585, 4.97, 15.05], [4.587, 4.869, 12.345], [3.944, 7.13, 13.29]]}, "notes_on_the_results": {"known_limit": "Where our DFT code holds a lanthanide's 4f shell in the core, it uses pslibrary's PAW files with an added f projector. That projector was set by agreement with VASP, so a repeat in VASP isn't wholly independent. "}, "run_times": ["melt and quench of 2 cells with the learned potential PET-MAD, 64 runs (162 atoms): 2,083 to 5,245 s each on 4 vCPUs (AMD EPYC, Intel Xeon).", "r²SCAN relaxation in our DFT code, 128 runs (162 atoms): 116 to 1,040 s each on 16 vCPUs (AMD EPYC, Intel Xeon).", "HSE06 single point in our DFT code, 4 runs (162 atoms): 441 to 1,067 s each on 16 vCPUs (AMD EPYC, Intel Xeon)."]}